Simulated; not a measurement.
{"formula": "Mn4N", "space_group": "Pm-3m", "property": "phonon spectrum", "method": {"name": "harmonic phonons by finite displacements in r²SCAN", "program": "The DFT code for the forces and phonopy 4.13 for the interpolation, with our own scripts for the force constants and sums", "known_error": "In our tests on crystals that r²SCAN makes magnetic metals, the highest optical frequency at Γ, without any longitudinal shift, was typically 4% from the measured one and at worst 19% (12 crystals), but it gave a stable ferromagnet (hcp Co) a large imaginary mode in two programs."}, "notes": ["The force constants are from frozen waves at 5 distinct wavevectors, on a superlattice that is at least 11 Å across.", "The electrons are smeared by 0.15 eV, which weakens any anomaly that comes from the Fermi surface.", "The sums over the modes are given whether or not the crystal survives to each temperature, and leave out anharmonicity, thermal expansion, the electrons' part and the spins' part.", "The forces are those of its calculated ferrimagnetic order at 0 K.", "The k-points can move a metal's low modes far: in our tests a denser mesh raised one by half in one metal, and made a large imaginary one real in another.", "An instability that the Fermi surface causes between the calculated wavevectors could be missed, as could a weak one to a uniform strain.", "The Debye temperature is that of a Debye spectrum with the same mean frequency, and can lie far from the usual one, which rests on the sound waves.", "The dispersion's lines are in the reciprocal axes of the conventional cell, and run from Γ up to the wave that doubles the primitive cell. A point with * is interpolated, which is least sure for the lowest branches, and can make a real mode imaginary.", "The remaining notes are on the crystal's structure and ground state.", "r²SCAN can give a metal moments that are too large, or that the real one lacks, and can choose the wrong order.", "r²SCAN's large moments on Mn made several metals' volumes over 5% too large in our tests."], "caution": "The crystal's structure or ground state is in some doubt; see the notes after the results.", "values": {"has_imaginary_modes": false, "highest_frequency_cm-1": 599, "optical_frequencies_at_gamma_cm-1": [163, 163, 163, 179, 179, 179, 230, 230, 230, 599, 599, 599], "frequencies_at_zone_boundary_cm-1": {"M": [102, 140, 140, 169, 169, 170, 173, 181, 181, 223, 254, 331, 575, 575, 593], "R": [103, 103, 103, 150, 150, 150, 227, 227, 227, 266, 266, 357, 567, 567, 567], "X": [124, 124, 143, 143, 151, 166, 166, 190, 190, 210, 210, 275, 581, 594, 594]}, "dispersion_cm-1": {"(ζ, 0, 0)": {"ζ = 0": [0, 0, 0, 163, 163, 163, 179, 179, 179, 230, 230, 230, 599, 599, 599], "ζ = 1/8*": [38, 38, 65, 162, 164, 164, 179, 179, 180, 228, 228, 236, 595, 598, 598], "ζ = 1/4*": [73, 73, 116, 158, 163, 163, 180, 181, 181, 222, 222, 253, 588, 596, 596], "ζ = 3/8*": [105, 105, 147, 153, 154, 154, 176, 187, 187, 214, 214, 269, 582, 594, 594], "ζ = 1/2": [124, 124, 143, 143, 151, 166, 166, 190, 190, 210, 210, 275, 581, 594, 594]}, "(ζ, ζ, 0)": {"ζ = 0": [0, 0, 0, 163, 163, 163, 179, 179, 179, 230, 230, 230, 599, 599, 599], "ζ = 1/8*": [53, 58, 88, 158, 165, 166, 179, 180, 182, 226, 229, 241, 594, 595, 597], "ζ = 1/4*": [99, 100, 144, 149, 161, 169, 177, 182, 197, 213, 233, 272, 585, 586, 594], "ζ = 3/8*": [107, 138, 139, 147, 169, 174, 175, 182, 194, 216, 246, 312, 578, 578, 593], "ζ = 1/2": [102, 140, 140, 169, 169, 170, 173, 181, 181, 223, 254, 331, 575, 575, 593]}, "(ζ, ζ, ζ)": {"ζ = 0": [0, 0, 0, 163, 163, 163, 179, 179, 179, 230, 230, 230, 599, 599, 599], "ζ = 1/8*": [68, 68, 106, 155, 166, 166, 180, 182, 182, 228, 228, 244, 594, 594, 594], "ζ = 1/4": [111, 111, 134, 158, 158, 169, 185, 200, 200, 234, 234, 287, 583, 583, 583], "ζ = 3/8*": [111, 111, 112, 151, 151, 158, 217, 221, 221, 254, 254, 337, 572, 572, 572], "ζ = 1/2": [103, 103, 103, 150, 150, 150, 227, 227, 227, 266, 266, 357, 567, 567, 567]}}, "density_of_states": {"bin_width_cm-1": 40, "percent_of_modes": [0, 1, 9, 21, 22, 17, 5, 3, 1, 0, 0, 0, 0, 0, 20]}, "mean_frequency_cm-1": 261, "mean_frequency_by_element_cm-1": {"Mn": 190, "N": 544}, "debye_temperature_of_the_mean_frequency_K": 501, "widest_gap_cm-1": 210, "branch_groups": [{"branches": 12, "range_cm-1": [0, 357], "kinetic_energy_percent": {"Mn": 97}}, {"branches": 3, "range_cm-1": [567, 599], "kinetic_energy_percent": {"N": 90, "Mn": 10}}], "zero_point_energy_meV_per_atom": 48.5, "vibrational_free_energy_meV_per_atom": {"50 K": 48, "100 K": 46, "200 K": 33, "298 K": 11, "600 K": -96, "1000 K": -296}, "vibrational_entropy_J_per_K_mol_atoms": {"50 K": 1.4, "100 K": 6.8, "200 K": 17.5, "298 K": 25.6, "600 K": 41.5, "1000 K": 53.9}, "isochoric_heat_capacity_J_per_K_mol_atoms": {"50 K": 4.1, "100 K": 11.9, "200 K": 18.6, "298 K": 21.3, "600 K": 23.9, "1000 K": 24.5}, "isochoric_specific_heat_at_298_K_J_per_g_K": 0.456, "mean_on_site_force_constant_N_per_m": {"Mn": 140, "N": 256}, "rms_displacement_along_one_axis_at_298_K_Å": {"Mn": 0.076, "N": 0.065}, "rms_displacement_along_one_axis_at_0_K_Å": {"Mn": 0.043, "N": 0.05}}, "measured": ["Measured: heat capacity 30.26 cal/(mol K) (293 K).", "Measured: heat capacity 30.26 cal/(mol K), or 25.32 J/(K·mol of atoms) (293 K)."], "structure": {"cell": {"a": 3.973}, "sites": [["Mn", "1a", 0, 0, 0], ["Mn", "3c", 0, 0.5, 0.5], ["N", "1b", 0.5, 0.5, 0.5]], "relaxed_in": "r²SCAN", "starting_structure": "a calculated one from the Materials Project"}, "ground_state": {"method": "r²SCAN", "program": "dft", "energy_above_hull_meV_per_atom": 0, "magnetic_order": "ferrimagnetic"}, "notes_on_the_results": {"notes": ["The zone's boundary is listed only where a wave doubles the cell. The softest mode there has 100% of its kinetic energy on Mn. Mn moves furthest.", "The remaining notes are on the crystal's structure and ground state.", "Learned potentials relaxed some other structures of this formula and put them higher, and DFT didn't calculate them, so one may still be lower."]}, "run_times": {"this_property": ["r²SCAN single point (5 atoms, 2,000 k-points, spin-polarised): 37 s on 4 vCPUs (AMD EPYC).", "r²SCAN single point, 11 runs (spin-polarised): from 71 s (5 atoms, 2,000 k-points) to 5.0 min (20 atoms, 500 k-points) on 16 vCPUs, summing to 30 min.", "phonopy, phonon spectrum and thermal properties from given force constants (5 atoms): 2 s on 4 vCPUs (Intel Xeon).", "phonopy, phonon density of states from given force constants (5 atoms): 1 s on 4 vCPUs (Intel Xeon).", "phonopy, phonon dispersion from given force constants (5 atoms): 2 s on 4 vCPUs (Intel Xeon).", "Together these used 7.9 vCPU-hours."]}}